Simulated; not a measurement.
{"formula": "ZnO", "space_group": "F-43m", "property": "point defect", "of": {"defect": "In on Zn's site"}, "method": {"name": "HSE06 supercell at one k-point, with the atoms held where r²SCAN left them after a search in PBEsol, and corrected for its size", "program": "VASP 6.6.1, with our DFT code for the band gap and the permittivities, and pydefect 0.10.1 for the correction", "known_error": "Twenty donors' levels were 0.13 eV from measured ones on average, but the eight deeper than 0.1 eV were 0.3 off and the worst 1.2."}, "notes": ["Charges from +1 to −1 were calculated, in a supercell of 54 atoms whose images lie 9.7 Å apart. There, at one mean-value k-point, away from Γ, VASP relaxed seven defect structures with PBEsol, and then, with r²SCAN, the best at each charge that the defect held. A relaxation stops, often at its first step in the second functional, once it is predicted to gain under 4 meV more in the first or 8 meV in the second, and that gain is counted. One that runs out of steps may have up to 50 meV left. The size correction (after Kumagai and Oba) uses a static permittivity of 9.3.", "Only the nearest neighbours are listed, so longer bonds may be left out.", "The remaining notes are on the crystal's structure and ground state.", "A real form can lie above another if it is made at high pressure or temperature. DFT can also misrank two forms, as r²SCAN puts rutile above anatase, and hcp Co above bcc.", "The gap of an oxide of Zn, Cd, In or tetravalent Sn in r²SCAN is often half the real one."], "caution": "Some of these results are doubtful; see the notes after them.", "structure": {"cell": {"a": 4.553}, "sites": [["Zn", "4a", 0, 0, 0], ["O", "4c", 0.25, 0.25, 0.25]], "relaxed_in": "r²SCAN", "starting_structure": "a calculated one from the Materials Project"}, "values": {"host_band_gap_eV": 2.4, "stable_charges": [1, 0], "further_charges_may_be_stable": true, "transition_levels": [{"charges": "+1/0", "above_valence_band_eV": 2.37, "below_conduction_band_eV": 0.03, "kind": "shallow donor"}]}, "measured": ["Measured on ZnO (P63mc): defect level below the conduction band 63 meV (for In, donor, dilute limit).", "Measured on ZnO (P63mc): defect level below the conduction band 63.2 meV (for In, donor, Zn site).", "Measured on ZnO (P63mc): defect level below the conduction band 63.2 meV, or 0.0632 eV (for In, donor, In on Zn site, photoluminescence).", "Measured on ZnO (P63mc): defect level below the conduction band 63 meV (for In, donor, Zn site).", "Measured on ZnO (wurtzite, P63mc): defect level below the conduction band 63.2 meV (for In, donor, Zn site, liquid-helium temperature)."], "ground_state": {"method": "r²SCAN", "program": "our DFT code", "energy_above_hull_meV_per_atom": 9, "magnetic_order": "none"}, "notes_on_the_results": {"notes": ["VASP then ran HSE06 on two of the defect's structures and on the perfect cell, with the atoms held. Those are the states that were stable in r²SCAN or might become so, and the hybrid hasn't tested any other charge. The valence-band top is the perfect cell's highest level, moved by r²SCAN's step from its k-point to the true top, and the gap of 2.4 eV is HSE06's by our DFT code.", "As the Fermi level rises through the gap, the defect's charge goes from +1 to 0. (+1/0) is shallow: no deeper state of its electron was found, and a hydrogen-like model with a calculated band mass of 0.19 free-electron masses binds it by roughly 0.031 eV. No negative state was found to be stable in the gap.", "Counting from the valence-band top, the study from r²SCAN's energies, in the same gap, has (+1/0) shallow, about 0.031 eV from the conduction-band bottom by a hydrogen-like model.", "At a charge of +1, it has 4 O at 2.06 Å, where Zn had 4 O at 1.97 Å.", "At a charge of −1 the extra electrons spread widely from each of the search's usual starting structures that settled in PBEsol, whose conduction band lies too low. So three distorted starting structures were relaxed again at a k-point where that band lies 0.97 eV higher. None gave a settled structure with those electrons localised in the gap. A DX centre isn't ruled out.", "A shallow level's depth isn't the hybrid's own, since the model takes its mass and permittivity from the study in r²SCAN. HSE06 often makes so wide a gap too narrow, by a few tenths of an eV or, in the widest, by over 2 eV, so levels may lie further from one edge or both than is given, and one just inside the true gap may be missed.", "The remaining notes are on the crystal's structure and ground state.", "The crystal lies 9 meV per atom above another structure of this formula, a measured one (COD 2300450) in space group P6_3mc."]}, "run_times": {"this_property": ["Our DFT code, r²SCAN single point (2 atoms, 7×7×7 k-mesh): 4 s on 4 vCPUs (AMD EPYC).", "Our DFT code, HSE06 single point (2 atoms, 9×9×9 k-mesh): 6 s on 16 vCPUs (AMD EPYC).", "Our DFT code, r²SCAN single point with band energies (2 atoms, 9×9×9 k-mesh, bands at 4 k-points): 6 s on 4 vCPUs (Intel Xeon).", "Our DFT code, r²SCAN DFPT Γ-point phonons, permittivity and Born charges with their ground state (2 atoms, 10×10×10 k-mesh, further k-points of its own for the field's response): 13 s on 4 vCPUs (AMD EPYC).", "pydefect, finite-size charge corrections, 8 runs: 2 to 3 s each on 4 vCPUs (AMD EPYC), summing to 17 s.", "Its runs, timed or not, include those on the perfect crystal, and the semilocal search for the defect's structures."]}}